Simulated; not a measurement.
{"material": "amorphous Ti₀.₈La₀.₂O₁.₁₆N₀.₅ on 4H-SiC", "family": "amorphous insulators on GaN and silicon carbide", "design": {"channel": "4H-SiC", "host": "Ti", "guest": "La", "share": 0.2, "nitrogen": 0.3}, "what": "one periodic stack of amorphous Ti₀.₈La₀.₂O₁.₁₆N₀.₅ and 4H-SiC(0001), with two interfaces", "formula": "La7Ti29C120H24N21O49Si120", "method": "Quenched from the melt with the learned potential PET-MAD, and partly relaxed in r²SCAN with the channel's inner planes held. The barriers use this stack's line-up, HSE06 edges for the channel, and dielectric-dependent PBE0 edges for the vibrating glass. The channel is two mirrored halves, whose backs are capped with hydrogen and face each other across a gap.", "check_against_measurements": {"summary": "Barriers for holes were compared with 18 photoemission values from three groups, mostly of simple oxides on GaN. A change of insulator within one group's values was 0.63 eV off, against 1.03 eV for predicting no change, but among the metal oxides alone it was hardly better than predicting no change. Barriers for electrons failed the same check (1.6 eV off, no better than no change), and oxynitrides, the interface's own dipole and the other properties are unchecked.", "properties": {"barrier for holes": {"bar": "missed, with an error in a change of 0.63 eV, where 0.5 was allowed and predicting no change gives 1.03", "least_change_taken_as_resolved": "0.65 eV"}}, "failed": {"barrier for electrons": "an error in a change of 1.63 eV, against a bar of 0.50 and 1.60 for predicting no change"}}, "known_limit": "Against 12 measured cases on GaN and SiC, ten of this method's conduction edges were within about 0.8 eV, as often high as low. MgO's was about 3 eV too low, and that of an oxide of Al and Ti 1.5 eV too high. So a change in the barrier for electrons between insulators was no better than predicting none.", "caveats": ["By our own rule, a cell is partly crystallised if its cations' strongest Bragg peak is over half a perfect crystal's. Glassy ones have 0.15 to 0.4 of it, and some lie between.", "The hybrid's gaps of these glasses can miss those of real films by about 2 eV either way. Silica's is 9.9 eV against a measured 8.9 (Afanas'ev and Stesmans, 2000), and MgO's barriers on GaN are 2.3 eV for holes and 0.1 for electrons, against a measured 1.2 and 2.8 (Supardan and colleagues, 2019)."], "quench_ps": 13.8, "partly_crystallised": false, "strongest_bragg_peak_of_the_cations": 0.229, "barriers_ev": {"electrons": -0.762, "holes": 1.007}, "r2scan_gap_at_one_k_point_ev": 1.459, "largest_force_left_ev_angstrom": 0.106, "structure_from_learned_potential": {"lattice_angstrom": [[9.228, 5.328, 0.0], [-9.228, 5.328, 0.0], [0.0, 0.0, 43.374]], "sites_fractional": [["Si", 0.0002, 0.4999, 0.6327], ["Si", 0.1678, 0.8328, 0.6336], ["Si", 1.0, 0.0047, 0.6325], ["Si", 0.1696, 0.3346, 0.6317], ["Si", 0.3342, 0.666, 0.6304], ["Si", 0.3337, 0.1628, 0.6318], ["Si", 0.4997, 0.4957, 0.6324], ["Si", 0.6633, 0.8268, 0.6327], ["Si", 0.5004, 0.9979, 0.6313], ["Si", 0.6669, 0.3326, 0.6319], ["Si", 0.8301, 0.6614, 0.6339], ["Si", 0.8333, 0.1669, 0.6325], ["C", 0.1661, 0.6658, 0.6176], ["C", 0.3327, 0.9969, 0.6174], ["C", 0.1689, 0.1669, 0.6173], ["C", 0.3365, 0.5007, 0.6172], ["C", 0.501, 0.832, 0.617], ["C", 0.4995, 0.3308, 0.6174], ["C", 0.6667, 0.6632, 0.6182], ["C", 0.8294, 0.9974, 0.6183], ["C", 0.6666, 0.166, 0.6173], ["C", 0.8339, 0.4995, 0.618], ["C", 0.9981, 0.8317, 0.6197], ["C", 0.0002, 0.3333, 0.6178], ["Si", 0.1663, 0.6666, 0.574], ["Si", 0.3329, 0.9993, 0.5739], ["Si", 0.1671, 0.1666, 0.5739], ["Si", 0.3341, 0.5001, 0.5737], ["Si", 0.5005, 0.8333, 0.5736], ["Si", 0.4997, 0.3328, 0.5739], ["Si", 0.6669, 0.6661, 0.5742], ["Si", 0.8323, 0.9994, 0.5743], ["Si", 0.6667, 0.1667, 0.5739], ["Si", 0.8336, 0.5002, 0.5741], ["Si", 0.9994, 0.8328, 0.5749], ["Si", 0.9998, 0.3334, 0.5741], ["C", 0.1667, 0.5, 0.5594], ["C", 0.3333, 0.8333, 0.5594], ["C", 0.1667, 1.0, 0.5594], ["C", 0.3333, 0.3333, 0.5594], ["C", 0.5, 0.6667, 0.5594], ["C", 0.5, 0.1667, 0.5594], ["C", 0.6667, 0.5, 0.5594], ["C", 0.8333, 0.8333, 0.5594], ["C", 0.6667, 1.0, 0.5594], ["C", 0.8333, 0.3333, 0.5594], ["C", 0.0, 0.6667, 0.5594], ["C", 0.0, 0.1667, 0.5594], ["Si", 0.1667, 0.5, 0.5157], ["Si", 0.3333, 0.8333, 0.5157], ["Si", 0.1667, 1.0, 0.5157], ["Si", 0.3333, 0.3333, 0.5157], ["Si", 0.5, 0.6667, 0.5157], ["Si", 0.5, 0.1667, 0.5157], ["Si", 0.6667, 0.5, 0.5157], ["Si", 0.8333, 0.8333, 0.5157], ["Si", 0.6667, 1.0, 0.5157], ["Si", 0.8333, 0.3333, 0.5157], ["Si", 0.0, 0.6667, 0.5157], ["Si", 0.0, 0.1667, 0.5157], ["C", 0.1667, 0.6667, 0.5012], ["C", 0.3333, 0.0, 0.5012], ["C", 0.1667, 0.1667, 0.5012], ["C", 0.3333, 0.5, 0.5012], ["C", 0.5, 0.8333, 0.5012], ["C", 0.5, 0.3333, 0.5012], ["C", 0.6667, 0.6667, 0.5012], ["C", 0.8333, 0.0, 0.5012], ["C", 0.6667, 0.1667, 0.5012], ["C", 0.8333, 0.5, 0.5012], ["C", 0.0, 0.8333, 0.5012], ["C", 0.0, 0.3333, 0.5012], ["Si", 0.1667, 0.6667, 0.4576], ["Si", 0.3333, 0.0, 0.4576], ["Si", 0.1667, 0.1667, 0.4576], ["Si", 0.3333, 0.5, 0.4576], ["Si", 0.5, 0.8333, 0.4576], ["Si", 0.5, 0.3333, 0.4576], ["Si", 0.6667, 0.6667, 0.4576], ["Si", 0.8333, 0.0, 0.4576], ["Si", 0.6667, 0.1667, 0.4576], ["Si", 0.8333, 0.5, 0.4576], ["Si", 0.0, 0.8333, 0.4576], ["Si", 0.0, 0.3333, 0.4576], ["C", 1.0, 0.5, 0.4433], ["C", 0.1667, 0.8333, 0.4433], ["C", 0.0, 0.0, 0.4433], ["C", 0.1667, 0.3333, 0.4433], ["C", 0.3333, 0.6667, 0.4433], ["C", 0.3333, 0.1667, 0.4433], ["C", 0.5, 0.5, 0.4433], ["C", 0.6667, 0.8333, 0.4433], ["C", 0.5, 1.0, 0.4433], ["C", 0.6667, 0.3333, 0.4433], ["C", 0.8333, 0.6667, 0.4433], ["C", 0.8333, 0.1667, 0.4433], ["Si", 1.0, 0.5, 0.3996], ["Si", 0.1667, 0.8333, 0.3996], ["Si", 0.0, 0.0, 0.3996], ["Si", 0.1667, 0.3333, 0.3996], ["Si", 0.3333, 0.6667, 0.3996], ["Si", 0.3333, 0.1667, 0.3996], ["Si", 0.5, 0.5, 0.3996], ["Si", 0.6667, 0.8333, 0.3996], ["Si", 0.5, 1.0, 0.3996], ["Si", 0.6667, 0.3333, 0.3996], ["Si", 0.8333, 0.6667, 0.3996], ["Si", 0.8333, 0.1667, 0.3996], ["C", 0.1667, 0.6667, 0.3851], ["C", 0.3333, 0.0, 0.3851], ["C", 0.1667, 0.1667, 0.3851], ["C", 0.3333, 0.5, 0.3851], ["C", 0.5, 0.8333, 0.3851], ["C", 0.5, 0.3333, 0.3851], ["C", 0.6667, 0.6667, 0.3851], ["C", 0.8333, 0.0, 0.3851], ["C", 0.6667, 0.1667, 0.3851], ["C", 0.8333, 0.5, 0.3851], ["C", 0.0, 0.8333, 0.3851], ["C", 0.0, 0.3333, 0.3851], ["H", 0.1667, 0.6667, 0.3604], ["H", 0.3333, 0.0, 0.3604], ["H", 0.1667, 0.1667, 0.3604], ["H", 0.3333, 0.5, 0.3604], ["H", 0.5, 0.8333, 0.3604], ["H", 0.5, 0.3333, 0.3604], ["H", 0.6667, 0.6667, 0.3604], ["H", 0.8333, 0.0, 0.3604], ["H", 0.6667, 0.1667, 0.3604], ["H", 0.8333, 0.5, 0.3604], ["H", 0.0, 0.8333, 0.3604], ["H", 0.0, 0.3333, 0.3604], ["Si", 0.0032, 0.5019, 0.9993], ["Si", 0.1673, 0.8343, 0.0009], ["Si", 0.003, 0.9983, 0.9994], ["Si", 0.1692, 0.3345, 0.9986], ["Si", 0.3366, 0.6676, 0.0005], ["Si", 0.3361, 0.1703, 0.0003], ["Si", 0.5045, 0.503, 0.9979], ["Si", 0.669, 0.8359, 0.0017], ["Si", 0.4971, 1.0, 0.0014], ["Si", 0.6717, 0.3361, 0.9991], ["Si", 0.8372, 0.6686, 0.9998], ["Si", 0.84, 0.168, 0.9991], ["C", 0.1697, 0.668, 0.0142], ["C", 0.3321, 0.0018, 0.0152], ["C", 0.168, 0.1673, 0.014], ["C", 0.3367, 0.5008, 0.0138], ["C", 0.5009, 0.8347, 0.0153], ["C", 0.5044, 0.3363, 0.0136], ["C", 0.6699, 0.6681, 0.0142], ["C", 0.8375, 0.0013, 0.0143], ["C", 0.6697, 0.1676, 0.0134], ["C", 0.8362, 0.5013, 0.014], ["C", 0.0016, 0.8333, 0.015], ["C", 0.0031, 0.3358, 0.0139], ["Si", 0.1671, 0.6666, 0.058], ["Si", 0.3327, 0.0004, 0.0584], ["Si", 0.1667, 0.1667, 0.0577], ["Si", 0.3339, 0.4999, 0.0576], ["Si", 0.4999, 0.8333, 0.0585], ["Si", 0.5009, 0.3342, 0.0576], ["Si", 0.6671, 0.6665, 0.0578], ["Si", 0.8344, 0.0005, 0.058], ["Si", 0.6676, 0.1672, 0.0576], ["Si", 0.8337, 0.5, 0.0578], ["Si", 0.0001, 0.8334, 0.0582], ["Si", 0.0006, 0.3338, 0.0576], ["C", 0.1667, 0.5, 0.0724], ["C", 0.3333, 0.8333, 0.0724], ["C", 0.1667, 1.0, 0.0724], ["C", 0.3333, 0.3333, 0.0724], ["C", 0.5, 0.6667, 0.0724], ["C", 0.5, 0.1667, 0.0724], ["C", 0.6667, 0.5, 0.0724], ["C", 0.8333, 0.8333, 0.0724], ["C", 0.6667, 1.0, 0.0724], ["C", 0.8333, 0.3333, 0.0724], ["C", 0.0, 0.6667, 0.0724], ["C", 0.0, 0.1667, 0.0724], ["Si", 0.1667, 0.5, 0.1161], ["Si", 0.3333, 0.8333, 0.1161], ["Si", 0.1667, 1.0, 0.1161], ["Si", 0.3333, 0.3333, 0.1161], ["Si", 0.5, 0.6667, 0.1161], ["Si", 0.5, 0.1667, 0.1161], ["Si", 0.6667, 0.5, 0.1161], ["Si", 0.8333, 0.8333, 0.1161], ["Si", 0.6667, 1.0, 0.1161], ["Si", 0.8333, 0.3333, 0.1161], ["Si", 0.0, 0.6667, 0.1161], ["Si", 0.0, 0.1667, 0.1161], ["C", 0.1667, 0.6667, 0.1306], ["C", 0.3333, 0.0, 0.1306], ["C", 0.1667, 0.1667, 0.1306], ["C", 0.3333, 0.5, 0.1306], ["C", 0.5, 0.8333, 0.1306], ["C", 0.5, 0.3333, 0.1306], ["C", 0.6667, 0.6667, 0.1306], ["C", 0.8333, 0.0, 0.1306], ["C", 0.6667, 0.1667, 0.1306], ["C", 0.8333, 0.5, 0.1306], ["C", 0.0, 0.8333, 0.1306], ["C", 0.0, 0.3333, 0.1306], ["Si", 0.1667, 0.6667, 0.1742], ["Si", 0.3333, 0.0, 0.1742], ["Si", 0.1667, 0.1667, 0.1742], ["Si", 0.3333, 0.5, 0.1742], ["Si", 0.5, 0.8333, 0.1742], ["Si", 0.5, 0.3333, 0.1742], ["Si", 0.6667, 0.6667, 0.1742], ["Si", 0.8333, 0.0, 0.1742], ["Si", 0.6667, 0.1667, 0.1742], ["Si", 0.8333, 0.5, 0.1742], ["Si", 0.0, 0.8333, 0.1742], ["Si", 0.0, 0.3333, 0.1742], ["C", 1.0, 0.5, 0.1885], ["C", 0.1667, 0.8333, 0.1885], ["C", 0.0, 0.0, 0.1885], ["C", 0.1667, 0.3333, 0.1885], ["C", 0.3333, 0.6667, 0.1885], ["C", 0.3333, 0.1667, 0.1885], ["C", 0.5, 0.5, 0.1885], ["C", 0.6667, 0.8333, 0.1885], ["C", 0.5, 1.0, 0.1885], ["C", 0.6667, 0.3333, 0.1885], ["C", 0.8333, 0.6667, 0.1885], ["C", 0.8333, 0.1667, 0.1885], ["Si", 1.0, 0.5, 0.2322], ["Si", 0.1667, 0.8333, 0.2322], ["Si", 0.0, 0.0, 0.2322], ["Si", 0.1667, 0.3333, 0.2322], ["Si", 0.3333, 0.6667, 0.2322], ["Si", 0.3333, 0.1667, 0.2322], ["Si", 0.5, 0.5, 0.2322], ["Si", 0.6667, 0.8333, 0.2322], ["Si", 0.5, 1.0, 0.2322], ["Si", 0.6667, 0.3333, 0.2322], ["Si", 0.8333, 0.6667, 0.2322], ["Si", 0.8333, 0.1667, 0.2322], ["C", 0.1667, 0.6667, 0.2467], ["C", 0.3333, 0.0, 0.2467], ["C", 0.1667, 0.1667, 0.2467], ["C", 0.3333, 0.5, 0.2467], ["C", 0.5, 0.8333, 0.2467], ["C", 0.5, 0.3333, 0.2467], ["C", 0.6667, 0.6667, 0.2467], ["C", 0.8333, 0.0, 0.2467], ["C", 0.6667, 0.1667, 0.2467], ["C", 0.8333, 0.5, 0.2467], ["C", 0.0, 0.8333, 0.2467], ["C", 0.0, 0.3333, 0.2467], ["H", 0.1667, 0.6667, 0.2714], ["H", 0.3333, 0.0, 0.2714], ["H", 0.1667, 0.1667, 0.2714], ["H", 0.3333, 0.5, 0.2714], ["H", 0.5, 0.8333, 0.2714], ["H", 0.5, 0.3333, 0.2714], ["H", 0.6667, 0.6667, 0.2714], ["H", 0.8333, 0.0, 0.2714], ["H", 0.6667, 0.1667, 0.2714], ["H", 0.8333, 0.5, 0.2714], ["H", 0.0, 0.8333, 0.2714], ["H", 0.0, 0.3333, 0.2714], ["Ti", 0.912, 0.6324, 0.774], ["O", 0.8158, 0.646, 0.673], ["O", 0.1587, 0.7232, 0.8553], ["N", 0.1791, 0.8357, 0.6736], ["O", 0.729, 0.8511, 0.8396], ["Ti", 0.5077, 0.8387, 0.6984], ["O", 0.2, 0.564, 0.9042], ["O", 0.1646, 0.8337, 0.9625], ["O", 0.1436, 0.4763, 0.8488], ["Ti", 0.4413, 0.3695, 0.7613], ["O", 0.6751, 0.4649, 0.9059], ["O", 0.1625, 0.1685, 0.8671], ["N", 0.5173, 0.165, 0.7215], ["O", 0.5231, 0.2825, 0.8438], ["Ti", 0.7213, 0.0355, 0.8124], ["O", 0.0054, 0.9841, 0.9616], ["O", 0.9997, 0.0239, 0.6692], ["O", 0.9684, 0.0656, 0.7343], ["O", 0.885, 0.433, 0.8458], ["O", 0.831, 0.4166, 0.7795], ["N", 0.0702, 0.6411, 0.7968], ["O", 0.4845, 0.6731, 0.7224], ["N", 0.6711, 0.335, 0.6718], ["Ti", 0.6229, 0.642, 0.7043], ["O", 0.6238, 0.0874, 0.8465], ["O", 0.8488, 0.1628, 0.9617], ["O", 0.7917, 0.9397, 0.786], ["O", 0.53, 0.2729, 0.7833], ["Ti", 0.9787, 0.4305, 0.8056], ["Ti", 0.5418, 0.4196, 0.8715], ["Ti", 0.7843, 0.9465, 0.743], ["Ti", 0.5105, 0.3381, 0.9333], ["O", 0.4771, 0.9956, 0.9642], ["Ti", 0.8167, 0.2269, 0.8615], ["O", 0.1646, 0.9875, 0.9128], ["Ti", 0.6647, 0.1729, 0.6928], ["N", 0.5132, 0.5126, 0.958], ["O", 0.1236, 0.4168, 0.7862], ["La", 0.0429, 0.2871, 0.7088], ["N", 0.4886, 0.1603, 0.9147], ["La", 0.6657, 0.0851, 0.927], ["N", 0.5062, 0.9939, 0.6713], ["La", 0.9934, 0.8695, 0.7049], ["O", 0.0086, 0.5158, 0.9615], ["O", 0.1784, 0.3458, 0.6684], ["La", 0.2232, 0.3349, 0.8254], ["O", 0.3356, 0.6744, 0.6689], ["Ti", 0.1838, 0.6766, 0.9327], ["N", 0.8915, 0.2033, 0.824], ["Ti", 0.493, 0.1275, 0.8183], ["Ti", 0.6548, 0.243, 0.758], ["O", 0.8038, 0.3176, 0.7228], ["N", 0.6256, 0.0975, 0.7858], ["O", 0.326, 0.8457, 0.9145], ["N", 0.3422, 0.8229, 0.7193], ["La", 0.309, 0.6522, 0.7652], ["Ti", 0.7979, 0.4869, 0.7038], ["Ti", 0.8866, 0.8489, 0.8101], ["Ti", 0.3414, 0.016, 0.9344], ["O", 0.3429, 0.671, 0.9618], ["O", 0.1549, 0.5358, 0.7242], ["La", 0.067, 0.177, 0.9223], ["Ti", 0.8504, 0.4762, 0.9283], ["O", 0.8808, 0.8488, 0.9066], ["O", 0.3463, 0.1565, 0.6699], ["O", 0.8312, 0.1769, 0.6704], ["O", 0.472, 0.753, 0.8125], ["O", 0.3489, 0.177, 0.9621], ["N", 0.8787, 0.3613, 0.902], ["Ti", 0.7575, 0.8826, 0.8826], ["O", 0.6386, 0.7964, 0.6708], ["N", 0.7673, 0.6588, 0.8008], ["O", 0.6816, 0.3462, 0.9606], ["N", 0.5765, 0.7826, 0.9031], ["O", 0.9465, 0.6324, 0.7304], ["O", 0.2628, 0.2104, 0.7839], ["Ti", 0.5159, 0.6815, 0.9414], ["N", 0.0333, 0.8633, 0.7808], ["Ti", 0.3446, 0.9841, 0.6992], ["O", 0.5043, 0.4844, 0.6705], ["Ti", 0.4704, 0.3144, 0.6982], ["O", 0.2217, 0.009, 0.728], ["N", 0.7662, 0.7784, 0.7289], ["Ti", 0.9868, 0.8153, 0.9337], ["O", 0.854, 0.6765, 0.9618], ["O", 0.0069, 0.5151, 0.6711], ["N", 0.8296, 0.0807, 0.8881], ["O", 0.1661, 0.3266, 0.9615], ["La", 0.3823, 0.7241, 0.8654], ["Ti", 0.2088, 0.0281, 0.7689], ["O", 0.6534, 0.8339, 0.9639], ["Ti", 0.1783, 0.0109, 0.8686], ["N", 0.345, 0.3271, 0.7258], ["Ti", 0.1835, 0.6617, 0.6932], ["N", 0.6366, 0.4731, 0.7252], ["O", 0.662, 0.9938, 0.7203], ["O", 0.3184, 0.9695, 0.7915], ["N", 0.4929, 0.5404, 0.8487], ["N", 0.0081, 0.657, 0.9123], ["Ti", 0.5774, 0.6521, 0.8146], ["O", 0.4021, 0.3548, 0.9013], ["Ti", 0.037, 0.5376, 0.8739], ["Ti", 0.1523, 0.8278, 0.8195], ["O", 0.3247, 0.0044, 0.846], ["O", 0.4407, 0.5183, 0.7837], ["N", 0.0316, 0.884, 0.8422]]}, "structure_after_r2scan": {"lattice_angstrom": [[9.228, 5.328, 0.0], [-9.228, 5.328, 0.0], [0.0, 0.0, 43.374]], "sites_fractional": [["Si", 0.9997, 0.4997, 0.6322], ["Si", 0.1674, 0.8334, 0.6333], ["Si", 0.9994, 0.0056, 0.6322], ["Si", 0.1688, 0.3345, 0.6313], ["Si", 0.3338, 0.666, 0.6301], ["Si", 0.3334, 0.1636, 0.6318], ["Si", 0.4987, 0.4954, 0.6322], ["Si", 0.6623, 0.8264, 0.6325], ["Si", 0.4999, 0.9978, 0.6315], ["Si", 0.6664, 0.3321, 0.6315], ["Si", 0.8297, 0.6614, 0.6332], ["Si", 0.833, 0.1668, 0.6322], ["C", 0.166, 0.666, 0.6174], ["C", 0.3328, 0.9978, 0.6174], ["C", 0.1685, 0.1671, 0.6172], ["C", 0.3357, 0.5006, 0.6171], ["C", 0.5004, 0.832, 0.617], ["C", 0.499, 0.3309, 0.6173], ["C", 0.6658, 0.663, 0.618], ["C", 0.8287, 0.9973, 0.6182], ["C", 0.6662, 0.1655, 0.6172], ["C", 0.8336, 0.4993, 0.6177], ["C", 0.9978, 0.8325, 0.6196], ["C", 0.9998, 0.3331, 0.6176], ["Si", 0.1663, 0.6666, 0.5739], ["Si", 0.333, 0.9994, 0.5739], ["Si", 0.1672, 0.1667, 0.5739], ["Si", 0.3341, 0.5001, 0.5737], ["Si", 0.5004, 0.8334, 0.5736], ["Si", 0.4996, 0.3328, 0.5738], ["Si", 0.6666, 0.666, 0.5741], ["Si", 0.8319, 0.9993, 0.5743], ["Si", 0.6665, 0.1664, 0.5738], ["Si", 0.8334, 0.5, 0.574], ["Si", 0.9994, 0.8329, 0.5748], ["Si", 0.9997, 0.3333, 0.574], ["C", 0.1667, 0.5, 0.5594], ["C", 0.3333, 0.8333, 0.5594], ["C", 0.1667, 1.0, 0.5594], ["C", 0.3333, 0.3333, 0.5594], ["C", 0.5, 0.6667, 0.5594], ["C", 0.5, 0.1667, 0.5594], ["C", 0.6667, 0.5, 0.5594], ["C", 0.8333, 0.8333, 0.5594], ["C", 0.6667, 1.0, 0.5594], ["C", 0.8333, 0.3333, 0.5594], ["C", 0.0, 0.6667, 0.5594], ["C", 0.0, 0.1667, 0.5594], ["Si", 0.1667, 0.5, 0.5157], ["Si", 0.3333, 0.8333, 0.5157], ["Si", 0.1667, 1.0, 0.5157], ["Si", 0.3333, 0.3333, 0.5157], ["Si", 0.5, 0.6667, 0.5157], ["Si", 0.5, 0.1667, 0.5157], ["Si", 0.6667, 0.5, 0.5157], ["Si", 0.8333, 0.8333, 0.5157], ["Si", 0.6667, 1.0, 0.5157], ["Si", 0.8333, 0.3333, 0.5157], ["Si", 0.0, 0.6667, 0.5157], ["Si", 0.0, 0.1667, 0.5157], ["C", 0.1667, 0.6667, 0.5012], ["C", 0.3333, 0.0, 0.5012], ["C", 0.1667, 0.1667, 0.5012], ["C", 0.3333, 0.5, 0.5012], ["C", 0.5, 0.8333, 0.5012], ["C", 0.5, 0.3333, 0.5012], ["C", 0.6667, 0.6667, 0.5012], ["C", 0.8333, 0.0, 0.5012], ["C", 0.6667, 0.1667, 0.5012], ["C", 0.8333, 0.5, 0.5012], ["C", 0.0, 0.8333, 0.5012], ["C", 0.0, 0.3333, 0.5012], ["Si", 0.1667, 0.6667, 0.4576], ["Si", 0.3333, 0.0, 0.4576], ["Si", 0.1667, 0.1667, 0.4576], ["Si", 0.3333, 0.5, 0.4576], ["Si", 0.5, 0.8333, 0.4576], ["Si", 0.5, 0.3333, 0.4576], ["Si", 0.6667, 0.6667, 0.4576], ["Si", 0.8333, 0.0, 0.4576], ["Si", 0.6667, 0.1667, 0.4576], ["Si", 0.8333, 0.5, 0.4576], ["Si", 0.0, 0.8333, 0.4576], ["Si", 0.0, 0.3333, 0.4576], ["C", 1.0, 0.5, 0.4433], ["C", 0.1667, 0.8333, 0.4433], ["C", 0.0, 0.0, 0.4433], ["C", 0.1667, 0.3333, 0.4433], ["C", 0.3333, 0.6667, 0.4433], ["C", 0.3333, 0.1667, 0.4433], ["C", 0.5, 0.5, 0.4433], ["C", 0.6667, 0.8333, 0.4433], ["C", 0.5, 1.0, 0.4433], ["C", 0.6667, 0.3333, 0.4433], ["C", 0.8333, 0.6667, 0.4433], ["C", 0.8333, 0.1667, 0.4433], ["Si", 1.0, 0.5, 0.3996], ["Si", 0.1667, 0.8333, 0.3996], ["Si", 0.0, 0.0, 0.3996], ["Si", 0.1667, 0.3333, 0.3996], ["Si", 0.3333, 0.6667, 0.3996], ["Si", 0.3333, 0.1667, 0.3996], ["Si", 0.5, 0.5, 0.3996], ["Si", 0.6667, 0.8333, 0.3996], ["Si", 0.5, 1.0, 0.3996], ["Si", 0.6667, 0.3333, 0.3996], ["Si", 0.8333, 0.6667, 0.3996], ["Si", 0.8333, 0.1667, 0.3996], ["C", 0.1667, 0.6667, 0.3851], ["C", 0.3333, 0.0, 0.3851], ["C", 0.1667, 0.1667, 0.3851], ["C", 0.3333, 0.5, 0.3851], ["C", 0.5, 0.8333, 0.3851], ["C", 0.5, 0.3333, 0.3851], ["C", 0.6667, 0.6667, 0.3851], ["C", 0.8333, 0.0, 0.3851], ["C", 0.6667, 0.1667, 0.3851], ["C", 0.8333, 0.5, 0.3851], ["C", 0.0, 0.8333, 0.3851], ["C", 0.0, 0.3333, 0.3851], ["H", 0.1667, 0.6667, 0.3604], ["H", 0.3333, 0.0, 0.3604], ["H", 0.1667, 0.1667, 0.3604], ["H", 0.3333, 0.5, 0.3604], ["H", 0.5, 0.8333, 0.3604], ["H", 0.5, 0.3333, 0.3604], ["H", 0.6667, 0.6667, 0.3604], ["H", 0.8333, 0.0, 0.3604], ["H", 0.6667, 0.1667, 0.3604], ["H", 0.8333, 0.5, 0.3604], ["H", 0.0, 0.8333, 0.3604], ["H", 0.0, 0.3333, 0.3604], ["Si", 0.0002, 0.5017, 0.9991], ["Si", 0.164, 0.8337, 0.0007], ["Si", 0.0002, 0.9978, 1.0], ["Si", 0.1672, 0.3345, 0.9989], ["Si", 0.333, 0.6666, 0.0004], ["Si", 0.3331, 0.1692, 0.0004], ["Si", 0.5009, 0.5021, 0.9982], ["Si", 0.6662, 0.8352, 0.0016], ["Si", 0.4935, 0.9983, 0.0011], ["Si", 0.6685, 0.3356, 0.999], ["Si", 0.8339, 0.6682, 0.9998], ["Si", 0.8393, 0.1677, 0.9996], ["C", 0.1669, 0.6676, 0.014], ["C", 0.3297, 0.0011, 0.0151], ["C", 0.1659, 0.1671, 0.0141], ["C", 0.3341, 0.5008, 0.0139], ["C", 0.4982, 0.8339, 0.0151], ["C", 0.5018, 0.3354, 0.0136], ["C", 0.6673, 0.6677, 0.0141], ["C", 0.8348, 0.0003, 0.0145], ["C", 0.6675, 0.1667, 0.0128], ["C", 0.8334, 0.5008, 0.0138], ["C", 0.9989, 0.8325, 0.015], ["C", 0.0014, 0.3363, 0.014], ["Si", 0.1666, 0.6665, 0.0579], ["Si", 0.3322, 0.0001, 0.0583], ["Si", 0.1664, 0.1666, 0.0577], ["Si", 0.3335, 0.4999, 0.0576], ["Si", 0.4994, 0.8331, 0.0583], ["Si", 0.5004, 0.3341, 0.0576], ["Si", 0.6667, 0.6664, 0.0578], ["Si", 0.8338, 0.0, 0.058], ["Si", 0.6671, 0.1669, 0.0574], ["Si", 0.8332, 0.4999, 0.0577], ["Si", 0.9996, 0.8331, 0.0582], ["Si", 0.0004, 0.3341, 0.0576], ["C", 0.1667, 0.5, 0.0724], ["C", 0.3333, 0.8333, 0.0724], ["C", 0.1667, 1.0, 0.0724], ["C", 0.3333, 0.3333, 0.0724], ["C", 0.5, 0.6667, 0.0724], ["C", 0.5, 0.1667, 0.0724], ["C", 0.6667, 0.5, 0.0724], ["C", 0.8333, 0.8333, 0.0724], ["C", 0.6667, 1.0, 0.0724], ["C", 0.8333, 0.3333, 0.0724], ["C", 0.0, 0.6667, 0.0724], ["C", 0.0, 0.1667, 0.0724], ["Si", 0.1667, 0.5, 0.1161], ["Si", 0.3333, 0.8333, 0.1161], ["Si", 0.1667, 1.0, 0.1161], ["Si", 0.3333, 0.3333, 0.1161], ["Si", 0.5, 0.6667, 0.1161], ["Si", 0.5, 0.1667, 0.1161], ["Si", 0.6667, 0.5, 0.1161], ["Si", 0.8333, 0.8333, 0.1161], ["Si", 0.6667, 1.0, 0.1161], ["Si", 0.8333, 0.3333, 0.1161], ["Si", 0.0, 0.6667, 0.1161], ["Si", 0.0, 0.1667, 0.1161], ["C", 0.1667, 0.6667, 0.1306], ["C", 0.3333, 0.0, 0.1306], ["C", 0.1667, 0.1667, 0.1306], ["C", 0.3333, 0.5, 0.1306], ["C", 0.5, 0.8333, 0.1306], ["C", 0.5, 0.3333, 0.1306], ["C", 0.6667, 0.6667, 0.1306], ["C", 0.8333, 0.0, 0.1306], ["C", 0.6667, 0.1667, 0.1306], ["C", 0.8333, 0.5, 0.1306], ["C", 0.0, 0.8333, 0.1306], ["C", 0.0, 0.3333, 0.1306], ["Si", 0.1667, 0.6667, 0.1742], ["Si", 0.3333, 0.0, 0.1742], ["Si", 0.1667, 0.1667, 0.1742], ["Si", 0.3333, 0.5, 0.1742], ["Si", 0.5, 0.8333, 0.1742], ["Si", 0.5, 0.3333, 0.1742], ["Si", 0.6667, 0.6667, 0.1742], ["Si", 0.8333, 0.0, 0.1742], ["Si", 0.6667, 0.1667, 0.1742], ["Si", 0.8333, 0.5, 0.1742], ["Si", 0.0, 0.8333, 0.1742], ["Si", 0.0, 0.3333, 0.1742], ["C", 1.0, 0.5, 0.1885], ["C", 0.1667, 0.8333, 0.1885], ["C", 0.0, 0.0, 0.1885], ["C", 0.1667, 0.3333, 0.1885], ["C", 0.3333, 0.6667, 0.1885], ["C", 0.3333, 0.1667, 0.1885], ["C", 0.5, 0.5, 0.1885], ["C", 0.6667, 0.8333, 0.1885], ["C", 0.5, 1.0, 0.1885], ["C", 0.6667, 0.3333, 0.1885], ["C", 0.8333, 0.6667, 0.1885], ["C", 0.8333, 0.1667, 0.1885], ["Si", 1.0, 0.5, 0.2322], ["Si", 0.1667, 0.8333, 0.2322], ["Si", 0.0, 0.0, 0.2322], ["Si", 0.1667, 0.3333, 0.2322], ["Si", 0.3333, 0.6667, 0.2322], ["Si", 0.3333, 0.1667, 0.2322], ["Si", 0.5, 0.5, 0.2322], ["Si", 0.6667, 0.8333, 0.2322], ["Si", 0.5, 1.0, 0.2322], ["Si", 0.6667, 0.3333, 0.2322], ["Si", 0.8333, 0.6667, 0.2322], ["Si", 0.8333, 0.1667, 0.2322], ["C", 0.1667, 0.6667, 0.2467], ["C", 0.3333, 0.0, 0.2467], ["C", 0.1667, 0.1667, 0.2467], ["C", 0.3333, 0.5, 0.2467], ["C", 0.5, 0.8333, 0.2467], ["C", 0.5, 0.3333, 0.2467], ["C", 0.6667, 0.6667, 0.2467], ["C", 0.8333, 0.0, 0.2467], ["C", 0.6667, 0.1667, 0.2467], ["C", 0.8333, 0.5, 0.2467], ["C", 0.0, 0.8333, 0.2467], ["C", 0.0, 0.3333, 0.2467], ["H", 0.1667, 0.6667, 0.2714], ["H", 0.3333, 0.0, 0.2714], ["H", 0.1667, 0.1667, 0.2714], ["H", 0.3333, 0.5, 0.2714], ["H", 0.5, 0.8333, 0.2714], ["H", 0.5, 0.3333, 0.2714], ["H", 0.6667, 0.6667, 0.2714], ["H", 0.8333, 0.0, 0.2714], ["H", 0.6667, 0.1667, 0.2714], ["H", 0.8333, 0.5, 0.2714], ["H", 0.0, 0.8333, 0.2714], ["H", 0.0, 0.3333, 0.2714], ["Ti", 0.8886, 0.6348, 0.7726], ["O", 0.8162, 0.6449, 0.6721], ["O", 0.144, 0.7326, 0.8555], ["N", 0.1784, 0.8351, 0.6734], ["O", 0.7094, 0.8475, 0.8405], ["Ti", 0.5075, 0.8391, 0.6988], ["O", 0.1793, 0.5597, 0.9031], ["O", 0.157, 0.8323, 0.9623], ["O", 0.1238, 0.4878, 0.8467], ["Ti", 0.3951, 0.353, 0.7645], ["O", 0.6594, 0.468, 0.9058], ["O", 0.1312, 0.1663, 0.8693], ["N", 0.51, 0.1639, 0.7207], ["O", 0.5118, 0.2892, 0.8428], ["Ti", 0.6982, 0.0394, 0.8119], ["O", 0.0004, 0.984, 0.9622], ["O", 0.9985, 0.0261, 0.6689], ["O", 0.9703, 0.0645, 0.7346], ["O", 0.8639, 0.4354, 0.8464], ["O", 0.8078, 0.4246, 0.7798], ["N", 0.0481, 0.6455, 0.7964], ["O", 0.4794, 0.6709, 0.722], ["N", 0.6688, 0.3315, 0.6714], ["Ti", 0.6167, 0.6404, 0.7044], ["O", 0.5986, 0.086, 0.8451], ["O", 0.8534, 0.1646, 0.9621], ["O", 0.7756, 0.9469, 0.7862], ["O", 0.5003, 0.2683, 0.7818], ["Ti", 0.958, 0.4417, 0.806], ["Ti", 0.5248, 0.4223, 0.8716], ["Ti", 0.784, 0.9471, 0.743], ["Ti", 0.4952, 0.3376, 0.9333], ["O", 0.4694, 0.9916, 0.9638], ["Ti", 0.791, 0.2274, 0.8615], ["O", 0.1554, 0.9857, 0.9132], ["Ti", 0.6646, 0.1739, 0.6925], ["N", 0.5059, 0.5095, 0.9581], ["O", 0.0939, 0.4155, 0.786], ["La", 0.0405, 0.2858, 0.7077], ["N", 0.4783, 0.1594, 0.9143], ["La", 0.6651, 0.1048, 0.9297], ["N", 0.5052, 0.994, 0.6716], ["La", 0.9905, 0.8685, 0.7033], ["O", 0.0033, 0.5167, 0.9611], ["O", 0.1777, 0.3469, 0.6681], ["La", 0.1829, 0.3281, 0.8268], ["O", 0.3363, 0.6755, 0.6685], ["Ti", 0.1722, 0.6731, 0.9331], ["N", 0.8694, 0.2033, 0.8253], ["Ti", 0.4705, 0.1327, 0.8183], ["Ti", 0.6376, 0.2506, 0.757], ["O", 0.7953, 0.3156, 0.723], ["N", 0.6081, 0.1059, 0.7852], ["O", 0.3139, 0.8402, 0.9142], ["N", 0.3397, 0.8226, 0.7191], ["La", 0.2858, 0.6528, 0.7657], ["Ti", 0.7976, 0.4875, 0.7027], ["Ti", 0.8585, 0.8463, 0.8106], ["Ti", 0.3336, 0.0136, 0.9342], ["O", 0.3368, 0.6695, 0.9615], ["O", 0.1498, 0.5351, 0.7235], ["La", 0.0484, 0.1753, 0.9247], ["Ti", 0.8376, 0.4825, 0.929], ["O", 0.8772, 0.8632, 0.9066], ["O", 0.3454, 0.1584, 0.6699], ["O", 0.8299, 0.1776, 0.6701], ["O", 0.4558, 0.7572, 0.8125], ["O", 0.3426, 0.1741, 0.9621], ["N", 0.8619, 0.3661, 0.9022], ["Ti", 0.7424, 0.8845, 0.8833], ["O", 0.6365, 0.7969, 0.6706], ["N", 0.7379, 0.6579, 0.8], ["O", 0.6757, 0.3442, 0.9601], ["N", 0.5614, 0.7707, 0.9028], ["O", 0.9385, 0.6331, 0.7306], ["O", 0.2269, 0.2046, 0.785], ["Ti", 0.51, 0.6807, 0.9418], ["N", 0.0058, 0.8614, 0.7804], ["Ti", 0.3426, 0.9835, 0.6995], ["O", 0.5022, 0.4841, 0.6704], ["Ti", 0.4675, 0.3148, 0.6989], ["O", 0.2138, 0.9971, 0.7292], ["N", 0.7636, 0.7789, 0.7284], ["Ti", 0.9789, 0.8193, 0.9338], ["O", 0.8462, 0.6752, 0.9615], ["O", 0.006, 0.5147, 0.6706], ["N", 0.8024, 0.0814, 0.8881], ["O", 0.1665, 0.3297, 0.9617], ["La", 0.3658, 0.7271, 0.866], ["Ti", 0.1797, 0.0215, 0.7686], ["O", 0.6499, 0.8319, 0.9637], ["Ti", 0.1511, 0.0101, 0.8696], ["N", 0.3337, 0.3194, 0.7258], ["Ti", 0.1845, 0.6629, 0.6921], ["N", 0.6383, 0.475, 0.7228], ["O", 0.6632, 0.994, 0.7202], ["O", 0.2909, 0.9681, 0.7923], ["N", 0.4657, 0.5362, 0.8492], ["N", 0.9968, 0.6614, 0.9118], ["Ti", 0.5487, 0.6456, 0.8146], ["O", 0.3855, 0.3483, 0.9011], ["Ti", 0.0178, 0.5412, 0.8745], ["Ti", 0.1297, 0.8295, 0.8205], ["O", 0.2999, 0.0188, 0.846], ["O", 0.4079, 0.5141, 0.7846], ["N", 0.0071, 0.8837, 0.8419]]}, "definitions": "The barrier for holes is the channel's valence edge less the insulator's, and that for electrons is the insulator's conduction edge less the channel's. By our own rule, the glass's valence edge passes over one filled level for every 20 anions, which in oxides usually puts it 0.2 to 0.7 eV under the highest, and with nitrogen can put it further. Its conduction edge passes over up to as many empty levels that are spread over fewer than ten atoms.", "run_times": ["r²SCAN and HSE06 on the channel's crystal (8 atoms): 8 s on 16 vCPUs (Intel Xeon).", "melt, quench and vibrations of the glass with PET-MAD, 6 runs (106 atoms): 1,909 to 2,407 s each on 4 vCPUs (AMD EPYC).", "r²SCAN relaxation of the glass in the DFT code, 6 runs (106 atoms): 235 to 516 s each on 16 vCPUs (Intel Xeon).", "levels of the glass in the DFT code, once with HSE06 and twice with dielectric-dependent PBE0, 6 runs (106 atoms): 473 to 537 s each on 16 vCPUs (Intel Xeon).", "melt and quench of the insulator on the channel with PET-MAD, 10 runs (274 atoms): 665 to 1,667 s each on 16 vCPUs (AMD EPYC, Intel Xeon).", "r²SCAN relaxation of the stack in the DFT code, 10 runs (370 atoms): 268 to 507 s each on 16 vCPUs (Intel Xeon)."]}